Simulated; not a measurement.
{"step": "CH3CH2CH2CH3* → CH3CH2CH2CH2* + H*", "face": "Al₃Ti(110)", "about": "Part of a network of reactions for the thermal atomic layer deposition of Al3Ti on itself. The slab was cut from the crystal at rev-vdW-DF2's lattice (a = 3.833, c = 8.610 Å), and is 8.1 Å thick, with its lowest 57% of atoms held and Al outermost. In rev-vdW-DF2 it had the lowest surface energy of 23 endings of 9 low-index faces that aren't polar, each in its smallest cell, at chemical potentials midway between those of the film's equilibria with its two neighbouring solids. In rev-vdW-DF2's tests of this slab with Cl, CO and an adatom, a finer k-mesh than the energies' moved an energy of adsorption by up to 0.03 eV (1.9%), a wider cell (where the site was the same) by 0.007 eV (0.5%), and more held layers by 0.07 eV (4.5%), where the percentages are of those energies' mean size.", "method": "Plane-wave PAW DFT in our DFT code. rev-vdW-DF2 made the structures and vibrations, from starts that learned potentials proposed, and r²SCAN+rVV10, optB88-vdW and RPBE are single points on those structures. optB88-vdW is close kin to rev-vdW-DF2, so their agreement shows little, and RPBE has no dispersion, so it binds large fragments too weakly. A star marks what is adsorbed. Each fragment is alone in its cell on a clean face, where a film that grows is crowded and rough. Energies are electronic, with no zero-point energy unless they say so. The slab is Al66Ti18, with its lowest 48 atoms held, in a cell of 1.40 nm² by 27.5 Å, with a dipole correction. Its k-mesh is 2×2 shifted for structures and 3×3 shifted for energies, which are extrapolated from a Gaussian smearing of 0.2 eV. Each energy had a search for lower electronic states. rev-vdW-DF2's also tested for a magnet, and the other methods have spin only where it found one. Wavenumbers are with the slab held still, so by the reduced mass the stretch of a bond to one of its atoms is too low, by up to about half where that atom is much the lighter. Reactants and products are each at their lowest found, and apart, from runs that aren't among those timed here. Free molecules and solids were relaxed in rev-vdW-DF2 too, in cells and meshes of their own, and each method has one cutoff for them and the slab. Atoms count as bonded within 1.22 times the sum of their covalent radii plus 0.1 Å, and hollows of different stacking aren't told apart.", "search": "The learned potential PET-MAD began 18 scans and 40 guesses with the bonds half made, and refined the lowest, which it also tried at 24 other places. Another learned potential climbed from 32 copies of the lowest tops. DFT tried 4 of the lowest paths, and a lower one may exist. Moves between sites and conformers are taken to be faster than the step. One calculator jumped between all these structures, which is the likely cause of any warning on its trajectory's energy.", "known_errors": ["Against 15 barriers of small molecules on Ru, Rh, Ir and NiAl, derived from measurements (three are those of functionals that match molecular beams, one of them RPBE), the mean absolute error was 0.41 eV (46% of the mean size) in rev-vdW-DF2, 0.50 (55%) in r²SCAN+rVV10, 0.35 (39%) in optB88-vdW and 0.16 (18%) in RPBE. On average rev-vdW-DF2 put the 7 from the gas 0.56 eV (77%) too low, the 5 splittings on the surface 0.29 eV (31%) too low and the 3 recombinations 0.28 eV (22%) too high. In rev-vdW-DF2, 29 differences between them of over 0.2 eV (0.87 on average) were 58% off, and 86% had the right sign. So rev-vdW-DF2 missed our pass mark (0.2 eV and 25%, with differences under 50% off and 85% right in sign). RPBE met it. Trends between faces are barely tested. No measured case had a halogen, a precursor or a large ligand, or was on Mo or a silicide.", "A random 162 steps were searched again on PET-MAD alone, about three times as hard and from another seed. In rev-vdW-DF2 its top was over 0.1 eV lower (about 14% of a typical barrier) in 24, and that much higher in 11. Only 10 of the lower ones were converged saddles that lead to the products, and those were at most 0.5 eV lower.", "As a test of the program alone, VASP made r²SCAN+rVV10 single points on the same structures for 1099 steps of smaller fragments without spin. Its barriers differed from our DFT code's by a mean 0.004 eV (0.6% of their mean size), and by at most 0.03."], "outcome": "The top is a saddle that was converged on DFT's forces, with a negative curvature along its mode. DFT relaxations from its two sides gave the structures before and after it. Those could stop at 0.05 eV/Å, so either may be a shelf and no true minimum.", "top_above_the_reactants_eV": {"rev-vdW-DF2": 1.65, "r²SCAN+rVV10": 1.68, "optB88-vdW": 1.7, "RPBE": 1.87, "range": "0.22 eV, 13% of their mean size (0.05 eV without RPBE)"}, "top_above_the_free_molecule_eV": {"rev-vdW-DF2": 1.3, "r²SCAN+rVV10": 1.35, "optB88-vdW": 1.27, "RPBE": 2.03, "range": "0.76 eV, 51% of their mean size (0.08 eV without RPBE)", "signs": "agree"}, "reaction_energy_eV": {"rev-vdW-DF2": 0.54, "r²SCAN+rVV10": 0.58, "optB88-vdW": 0.54, "RPBE": 0.84, "range": "0.30 eV, 48% of their mean size (0.04 eV without RPBE)", "signs": "agree"}, "rates": {"about": "By transition-state theory, at kT/h over the highest in free energy of the top and the two sides, with no tunnelling, diffusion or count of equivalent paths. Where two fragments meet, a constant is per site, and is to be multiplied by both coverages. The adsorbate's atoms vibrate harmonically on a rigid slab, with imaginary modes and those under 50 cm⁻¹ raised to that, which understates the entropy of what is loosely bound.", "°C": [200, 300, 400], "forward": {"rev-vdW-DF2_zero_point_change_to_the_top_eV": -0.18, "rev-vdW-DF2_prefactor_over_the_top_at_300_°C_per_s": "6.0e+11", "log10_rate_constant_per_s": {"rev-vdW-DF2": [-3.9, -1.2, 0.8], "r²SCAN+rVV10": [-4.3, -1.4, 0.6], "optB88-vdW": [-4.4, -1.6, 0.4], "RPBE": [-6.3, -3.1, -0.8], "range": [2.4, 1.9, 1.6], "range_without_RPBE": [0.5, 0.4, 0.4]}}, "backward": {"rev-vdW-DF2_zero_point_change_to_the_top_eV": -0.04, "rev-vdW-DF2_prefactor_over_the_top_at_300_°C_per_s": "1.1e+13", "log10_rate_constant_per_s": {"rev-vdW-DF2": [1.5, 3.6, 5.0], "r²SCAN+rVV10": [1.6, 3.7, 5.1], "optB88-vdW": [1.0, 3.2, 4.7], "RPBE": [2.4, 4.3, 5.6], "range": [1.4, 1.1, 0.9], "range_without_RPBE": [0.6, 0.5, 0.4]}}, "from_the_gas": {"about": "Of an ideal gas that is trapped at every collision, and then either leaves or takes this step, on 15 sites a nm².", "collisions_per_site_and_s_at_10_Pa": [11000.0, 9600.0, 8900.0], "log10_chance_per_collision": {"rev-vdW-DF2": [-16.1, -13.8, -12.2], "r²SCAN+rVV10": [-16.6, -14.2, -12.5], "optB88-vdW": [-15.8, -13.5, -11.9], "RPBE": [-23.8, -20.2, -17.6], "range": [8.0, 6.7, 5.7], "range_without_RPBE": [0.8, 0.7, 0.6]}}}, "in_rev-vdW-DF2": {"apart": {"CH3CH2CH2CH3*": "no bond to the slab", "CH3CH2CH2CH2*": "C to 1 Al", "H*": "H to 2 Al and 1 Ti"}, "along_the_path": {"before": {"eV_against_the_top_on_the_structures_mesh": -1.6, "parting_C1–H3_Å": 1.1, "bonded": "no bond to the slab"}, "top": {"eV_against_the_top_on_the_structures_mesh": 0.0, "parting_C1–H3_Å": 1.65, "bonded": "C to 1 Al; H to 2 Al"}, "after": {"eV_against_the_top_on_the_structures_mesh": -1.25, "parting_C1–H3_Å": 2.74, "bonded": "C to 1 Al; H to 2 Al and 1 Ti"}}, "at_the_top": {"bonds_to_the_slab_Å": {"C1–Al(s)": [2.22], "H3–Al(s)": [1.74, 1.99]}, "own_bonds_Å": {"C1–C5": 1.52, "C5–C8": 1.53, "C8–C11": 1.53}, "bader_charge_e": -0.97, "bader_charges_e": {"C1": -0.41, "C5": 0.05, "C8": 0.05, "C11": 0.03}, "work_function_eV": {"clean": 4.3, "with_it": 4.08}, "largest_move_of_a_slab_atom_Å": 0.17, "wavenumbers_cm-1": "1201i 13 47 72 108 124 169 246 263 342 419 546 655 727 829 855 957 998 1017 1047 1110 1147 1219 1269 1284 1335 1358 1361 1418 1432 1443 1450 1463 2870 2892 2904 2910 2926 2932 2951 2986 3003", "structure_Å": "C1 0.00 0.00 2.32; H2 -0.77 0.62 2.80; H3 -1.12 0.18 1.12; H4 0.92 0.62 2.30; C5 0.16 -1.33 3.05; H6 0.97 -1.93 2.58; H7 0.48 -1.13 4.09; C8 -1.12 -2.16 3.08; H9 -1.93 -1.57 3.54; H10 -1.45 -2.37 2.04; C11 -0.95 -3.48 3.83; H12 -0.17 -4.10 3.36; H13 -0.66 -3.31 4.87; H14 -1.89 -4.07 3.83; Al(s) 0.20 -0.36 0.13; Al(s) -2.65 -0.31 -0.05"}}, "notes": ["In RPBE the reactant lies above the free molecule at this structure, so that method's rates here mean little.", "No barrier was sought between the gas and its adsorbed state."], "run_times": ["a search for a fragment's poses with the learned potential PET-MAD (98 atoms): 704 s on 16 vCPUs (Intel Xeon).", "a search for a step's saddles with the learned potential PET-MAD (98 atoms): 1,431 s on 16 vCPUs (Intel Xeon).", "rev-vdW-DF2 search for a saddle and its ends in our DFT code, with the learned potential PET-MAD choosing the steps, 2 runs (98 atoms): 389 to 1,369 s each on 16 vCPUs (AMD EPYC, Intel Xeon).", "rev-vdW-DF2 relaxation of a slab in our DFT code (84 atoms): 22 s on 16 vCPUs (AMD EPYC).", "rev-vdW-DF2 single point on a slab in our DFT code, with a search for lower electronic states, 3 runs (84 to 98 atoms): 15 to 493 s each on 16 vCPUs (AMD EPYC).", "r²SCAN+rVV10 single point on a slab in our DFT code, with a search for lower electronic states, 2 runs (84 to 98 atoms): 85 to 120 s each on 16 vCPUs (AMD EPYC).", "optB88-vdW single point on a slab in our DFT code, with a search for lower electronic states, 2 runs (84 to 98 atoms): 29 to 39 s each on 16 vCPUs (AMD EPYC).", "RPBE single point on a slab in our DFT code, with a search for lower electronic states, 2 runs (84 to 98 atoms): 21 to 31 s each on 16 vCPUs (AMD EPYC).", "searches for saddles and their ends with a learned potential, and not DFT (98 atoms): 7 s on one shared H100.", "rev-vdW-DF2 force constants of an adsorbate by finite differences in our DFT code, 3 runs (98 atoms): 404 to 574 s each on 16 vCPUs (AMD EPYC, Intel Xeon)."]}